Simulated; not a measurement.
{"formula": "Fr5AgPoO2", "space_group": "P4/mmm", "property": "spin–orbit splittings at the band edges", "method": {"name": "r²SCAN with spin–orbit coupling", "program": "dft", "known_error": "In our tests on 11 semiconductors with no atom heavier than tellurium, r²SCAN's split-off energies were typically 5% under the measured ones (in Carrier and Wei, arXiv:cond-mat/0403409), while its gaps are usually too narrow, and its spin splittings have had only one test against measurement (Sakano et al., arXiv:1205.3005)."}, "notes": ["The bands, and so the gap, were made self-consistent with spin–orbit coupling, with no atom moved.", "The crystal has an inversion, which with time reversal keeps every level twofold, so no band's spins are split.", "The remaining notes are on the crystal's structure and ground state.", "Nearly all the compounds of Fr and Po from which the hull is built are copies of like elements' compounds, so a missing competing phase is likelier than usual.", "r²SCAN+rVV10 puts Cu's and Ag's filled d levels too high, so such a compound's gap is typically 0.6 to 1.1 eV too narrow, and can close."], "structure": {"cell": {"a": 6.071, "c": 9.973}, "sites": [["Fr", "1a", 0, 0, 0], ["Fr", "4i", 0, 0.5, 0.2727], ["Ag", "1b", 0, 0, 0.5], ["Po", "1c", 0.5, 0.5, 0], ["O", "2g", 0, 0, 0.2985]], "relaxed_in": "r²SCAN+rVV10", "starting_structure": "a guess, made by putting other elements into another crystal's structure, with its cell estimated from like compounds, by learned potentials and a fit to DFT's volumes"}, "values": {"r²SCAN_gap_without_the_coupling_eV": 0.89, "r²SCAN_gap_with_the_coupling_eV": 0.89, "valence_top_at": "Z", "conduction_bottom_at": "Γ", "valence_spin_splitting_meV": 0, "valence_spin_splitting_coefficient_α_eV_Å": 0, "conduction_spin_splitting_meV": 0, "conduction_spin_splitting_coefficient_α_eV_Å": 0}, "ground_state": {"method": "r²SCAN+rVV10", "program": "dft", "energy_above_hull_meV_per_atom": 12, "magnetic_order": "none"}, "notes_on_the_results": {"notes": ["Without the coupling, neither edge is a threefold level that lies clear of the other bands, so no split-off energy is given."]}, "run_times": {"this_property": ["r²SCAN single point, 2 runs (9 atoms): 21 s (36 k-points) and 31 s (100 k-points) on 4 vCPUs (Intel Xeon).", "r²SCAN single point with band energies, 2 runs (9 atoms, 64 k-points): 32 s (bands at 15 k-points) and 52 s (bands at 56 k-points) on 4 vCPUs (Intel Xeon).", "r²SCAN+SOC single point with band energies (9 atoms, 75 k-points, with a search for the band edges over many further k-points): 2.9 min on 16 vCPUs (AMD EPYC).", "Together these used 55 vCPU-minutes."]}}